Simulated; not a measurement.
{"series": "A free film of tetragonal (P4₂/nmc) ZrO2 with (110) faces, 8 layers of cations thick, bare", "what_changes": "the strain", "about": "These values are gathered from the members' own records, and the series may have further members that aren't given here. A pair of members is compared in the methods that have both. The methods disagree on it if two put it in opposite orders, each by more than any stated margin, and it's otherwise too close to tell if one is within that margin. Signs are counted likewise. A percentage is null where the mean size is within the margin. Agreement between methods doesn't show that they're right.", "quantities": [{"quantity": "the mean surface energy of its two faces, in J/m²", "methods_and_checks": ["Single points, in VASP unless another code is named, on r²SCAN+rVV10 structures that the learned potential PET-MAD searched, at 0 K with static nuclei. One-shot HSE06 is HSE06's energy and levels on r²SCAN+rVV10's orbitals, without self-consistency. r²SCAN+rVV10's bare surface energies, as means over Wulff shapes, against 17 measured on oxides, nearly all by calorimetry on powders: 28% off on average (our mark is 25%), and 7 are too large in size; the changes between them are 79% off (mark 50%), and 37 of 49 go the right way. This missed our marks. The measurements disagree too: monoclinic ZrO2 has 3.45 J/m² by its heat of solution (Radha et al., 2009), and 1.93 by that of adsorbing water (Drazin and Castro, 2015). r²SCAN+rVV10's shifts of the outer atoms, against 18 from diffraction on TiO2, Al2O3, MgO and ZnO: 64% off on average (our mark is 40%), and 12 are too large in size; 16 of 18 have the right sign. This missed our marks. A search with twice the effort, from another seed, found a lower form, by over 0.02 J/m², in 0 of 40 bare films that keep their phase. The largest gain was 0.00 J/m², or 0% of their mean surface energy. The records give the forms so found, but a film with no such start may have missed as much."], "members": [{"member": "at its crystal's own lattice", "note": "A film that we count as having left this phase is 0.48 J/m² lower in r²SCAN+rVV10. Any faces with which it leaves its phase are passed over, so its faces needn't be those that it has at other thicknesses.", "r²SCAN+rVV10": 2.04, "r²SCAN": 1.773, "PBEsol": 1.739, "LDA": 2.081, "one-shot HSE06": 1.691, "HSE06": 1.691}, {"member": "with its lattice free", "note": "It isn't the lowest form, as even at the crystal's own lattice a film that we count as having left this phase lies 0.37 J/m² lower in r²SCAN+rVV10.", "r²SCAN+rVV10": 1.937, "r²SCAN": 1.701, "PBEsol": 1.604, "LDA": 1.842, "one-shot HSE06": 1.565, "HSE06": 1.564}], "agreement": {"margin": 0.02, "all methods": {"on_each_member's_sign": {"agree": 2, "disagree": 0}, "on_each_pair's_order": {"agree": 1, "disagree": 0}}, "r²SCAN against r²SCAN+rVV10": {"on_each_member's_sign": {"agree": 2, "disagree": 0}, "on_each_pair's_order": {"agree": 1, "disagree": 0}, "mean_difference": -0.252, "mean_absolute_difference_as_percent_of_the_mean_size": 12.6, "mean_absolute_difference_in_changes_between_members_as_percent_of_their_mean_size": 30.1}, "PBEsol against r²SCAN+rVV10": {"on_each_member's_sign": {"agree": 2, "disagree": 0}, "on_each_pair's_order": {"agree": 1, "disagree": 0}, "mean_difference": -0.317, "mean_absolute_difference_as_percent_of_the_mean_size": 15.9, "mean_absolute_difference_in_changes_between_members_as_percent_of_their_mean_size": 31.1}, "LDA against r²SCAN+rVV10": {"on_each_member's_sign": {"agree": 2, "disagree": 0}, "on_each_pair's_order": {"agree": 1, "disagree": 0}, "mean_difference": -0.027, "mean_absolute_difference_as_percent_of_the_mean_size": 3.4, "mean_absolute_difference_in_changes_between_members_as_percent_of_their_mean_size": 132.0}, "one-shot HSE06 against r²SCAN+rVV10": {"on_each_member's_sign": {"agree": 2, "disagree": 0}, "on_each_pair's_order": {"agree": 1, "disagree": 0}, "mean_difference": -0.361, "mean_absolute_difference_as_percent_of_the_mean_size": 18.1, "mean_absolute_difference_in_changes_between_members_as_percent_of_their_mean_size": 22.3}, "HSE06 against r²SCAN+rVV10": {"on_each_member's_sign": {"agree": 2, "disagree": 0}, "on_each_pair's_order": {"agree": 1, "disagree": 0}, "mean_difference": -0.361, "mean_absolute_difference_as_percent_of_the_mean_size": 18.2, "mean_absolute_difference_in_changes_between_members_as_percent_of_their_mean_size": 23.3}}}, {"quantity": "the film's energy over the compound's usual crystal, in meV per cation", "methods_and_checks": ["Single points, in VASP unless another code is named, on r²SCAN+rVV10 structures that the learned potential PET-MAD searched, at 0 K with static nuclei. One-shot HSE06 is HSE06's energy and levels on r²SCAN+rVV10's orbitals, without self-consistency. r²SCAN+rVV10's bare surface energies, as means over Wulff shapes, against 17 measured on oxides, nearly all by calorimetry on powders: 28% off on average (our mark is 25%), and 7 are too large in size; the changes between them are 79% off (mark 50%), and 37 of 49 go the right way. This missed our marks. The measurements disagree too: monoclinic ZrO2 has 3.45 J/m² by its heat of solution (Radha et al., 2009), and 1.93 by that of adsorbing water (Drazin and Castro, 2015). r²SCAN+rVV10's shifts of the outer atoms, against 18 from diffraction on TiO2, Al2O3, MgO and ZnO: 64% off on average (our mark is 40%), and 12 are too large in size; 16 of 18 have the right sign. This missed our marks. A search with twice the effort, from another seed, found a lower form, by over 0.02 J/m², in 0 of 40 bare films that keep their phase. The largest gain was 0.00 J/m², or 0% of their mean surface energy. The records give the forms so found, but a film with no such start may have missed as much."], "members": [{"member": "at its crystal's own lattice", "note": "A film that we count as having left this phase is 0.48 J/m² lower in r²SCAN+rVV10. Any faces with which it leaves its phase are passed over, so its faces needn't be those that it has at other thicknesses.", "r²SCAN+rVV10": 482.0, "r²SCAN": 445.8, "PBEsol": 437.7, "LDA": 484.2, "one-shot HSE06": 445.7, "HSE06": 444.4}, {"member": "with its lattice free", "note": "It isn't the lowest form, as even at the crystal's own lattice a film that we count as having left this phase lies 0.37 J/m² lower in r²SCAN+rVV10.", "r²SCAN+rVV10": 460.6, "r²SCAN": 430.9, "PBEsol": 409.7, "LDA": 435.0, "one-shot HSE06": 419.5, "HSE06": 418.1}], "agreement": {"margin": 3.0, "all methods": {"on_each_member's_sign": {"agree": 2, "disagree": 0}, "on_each_pair's_order": {"agree": 1, "disagree": 0}}, "r²SCAN against r²SCAN+rVV10": {"on_each_member's_sign": {"agree": 2, "disagree": 0}, "on_each_pair's_order": {"agree": 1, "disagree": 0}, "mean_difference": -33.0, "mean_absolute_difference_as_percent_of_the_mean_size": 7.0, "mean_absolute_difference_in_changes_between_members_as_percent_of_their_mean_size": 30.4}, "PBEsol against r²SCAN+rVV10": {"on_each_member's_sign": {"agree": 2, "disagree": 0}, "on_each_pair's_order": {"agree": 1, "disagree": 0}, "mean_difference": -47.6, "mean_absolute_difference_as_percent_of_the_mean_size": 10.1, "mean_absolute_difference_in_changes_between_members_as_percent_of_their_mean_size": 30.8}, "LDA against r²SCAN+rVV10": {"on_each_member's_sign": {"agree": 2, "disagree": 0}, "on_each_pair's_order": {"agree": 1, "disagree": 0}, "mean_difference": -11.7, "mean_absolute_difference_as_percent_of_the_mean_size": 2.9, "mean_absolute_difference_in_changes_between_members_as_percent_of_their_mean_size": 129.9}, "one-shot HSE06 against r²SCAN+rVV10": {"on_each_member's_sign": {"agree": 2, "disagree": 0}, "on_each_pair's_order": {"agree": 1, "disagree": 0}, "mean_difference": -38.7, "mean_absolute_difference_as_percent_of_the_mean_size": 8.2, "mean_absolute_difference_in_changes_between_members_as_percent_of_their_mean_size": 22.4}, "HSE06 against r²SCAN+rVV10": {"on_each_member's_sign": {"agree": 2, "disagree": 0}, "on_each_pair's_order": {"agree": 1, "disagree": 0}, "mean_difference": -40.1, "mean_absolute_difference_as_percent_of_the_mean_size": 8.5, "mean_absolute_difference_in_changes_between_members_as_percent_of_their_mean_size": 22.9}}}, {"quantity": "the film's gap, in eV", "methods_and_checks": ["Single points, in VASP unless another code is named, on r²SCAN+rVV10 structures that the learned potential PET-MAD searched, at 0 K with static nuclei. One-shot HSE06 is HSE06's energy and levels on r²SCAN+rVV10's orbitals, without self-consistency. The crystals' ionisation energies in HSE06, one-shot or self-consistent, against 9 from photoemission on oxides and GaN: 7% off on average (our mark is 10%), and 3 are too large in size; the changes between them are 71% off (mark 50%), and 24 of 27 go the right way. This missed our marks. A search with twice the effort, from another seed, found a lower form, by over 0.02 J/m², in 0 of 40 bare films that keep their phase. The largest gain was 0.00 J/m², or 0% of their mean surface energy. The records give the forms so found, but a film with no such start may have missed as much. One-shot gaps are wider than self-consistent ones by 10% in TiO2, 32% in CeO2, and within 5% of them in our other compounds that had both."], "members": [{"member": "at its crystal's own lattice", "note": "A film that we count as having left this phase is 0.48 J/m² lower in r²SCAN+rVV10. Any faces with which it leaves its phase are passed over, so its faces needn't be those that it has at other thicknesses.", "r²SCAN+rVV10": 3.68, "one-shot HSE06": 4.9, "HSE06": 4.77}, {"member": "with its lattice free", "note": "It isn't the lowest form, as even at the crystal's own lattice a film that we count as having left this phase lies 0.37 J/m² lower in r²SCAN+rVV10.", "r²SCAN+rVV10": 3.84, "one-shot HSE06": 5.06, "HSE06": 4.94}], "agreement": {"margin": 0.05, "all methods": {"on_each_member's_sign": {"agree": 2, "disagree": 0}, "on_each_pair's_order": {"agree": 1, "disagree": 0}}, "one-shot HSE06 against r²SCAN+rVV10": {"on_each_member's_sign": {"agree": 2, "disagree": 0}, "on_each_pair's_order": {"agree": 1, "disagree": 0}, "mean_difference": 1.22, "mean_absolute_difference_as_percent_of_the_mean_size": 32.4, "mean_absolute_difference_in_changes_between_members_as_percent_of_their_mean_size": 0.0}, "HSE06 against r²SCAN+rVV10": {"on_each_member's_sign": {"agree": 2, "disagree": 0}, "on_each_pair's_order": {"agree": 1, "disagree": 0}, "mean_difference": 1.09, "mean_absolute_difference_as_percent_of_the_mean_size": 29.1, "mean_absolute_difference_in_changes_between_members_as_percent_of_their_mean_size": 6.3}}}, {"quantity": "the crystal's ionisation energy through the film's faces, as their mean, in eV", "methods_and_checks": ["Single points, in VASP unless another code is named, on r²SCAN+rVV10 structures that the learned potential PET-MAD searched, at 0 K with static nuclei. One-shot HSE06 is HSE06's energy and levels on r²SCAN+rVV10's orbitals, without self-consistency. The crystals' ionisation energies in HSE06, one-shot or self-consistent, against 9 from photoemission on oxides and GaN: 7% off on average (our mark is 10%), and 3 are too large in size; the changes between them are 71% off (mark 50%), and 24 of 27 go the right way. This missed our marks. A search with twice the effort, from another seed, found a lower form, by over 0.02 J/m², in 0 of 40 bare films that keep their phase. The largest gain was 0.00 J/m², or 0% of their mean surface energy. The records give the forms so found, but a film with no such start may have missed as much. One-shot gaps are wider than self-consistent ones by 10% in TiO2, 32% in CeO2, and within 5% of them in our other compounds that had both."], "members": [{"member": "at its crystal's own lattice", "note": "A film that we count as having left this phase is 0.48 J/m² lower in r²SCAN+rVV10. Any faces with which it leaves its phase are passed over, so its faces needn't be those that it has at other thicknesses.", "r²SCAN+rVV10": 8.13, "one-shot HSE06": 8.85, "HSE06": 8.88}, {"member": "with its lattice free", "note": "It isn't the lowest form, as even at the crystal's own lattice a film that we count as having left this phase lies 0.37 J/m² lower in r²SCAN+rVV10.", "r²SCAN+rVV10": 8.18, "one-shot HSE06": 8.9, "HSE06": 8.93}], "agreement": {"margin": 0.05, "all methods": {"on_each_member's_sign": {"agree": 2, "disagree": 0}, "on_each_pair's_order": {"agree": 0, "disagree": 0, "too_close_to_tell": 1}}, "one-shot HSE06 against r²SCAN+rVV10": {"on_each_member's_sign": {"agree": 2, "disagree": 0}, "on_each_pair's_order": {"agree": 0, "disagree": 0, "too_close_to_tell": 1}, "mean_difference": 0.72, "mean_absolute_difference_as_percent_of_the_mean_size": 8.8, "mean_absolute_difference_in_changes_between_members_as_percent_of_their_mean_size": null}, "HSE06 against r²SCAN+rVV10": {"on_each_member's_sign": {"agree": 2, "disagree": 0}, "on_each_pair's_order": {"agree": 0, "disagree": 0, "too_close_to_tell": 1}, "mean_difference": 0.75, "mean_absolute_difference_as_percent_of_the_mean_size": 9.2, "mean_absolute_difference_in_changes_between_members_as_percent_of_their_mean_size": null}}}]}